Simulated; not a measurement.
{"formula": "C14H10N6", "space_group": "P-1", "property": "orbital make-up of the electronic states", "method": {"name": "r²SCAN+rVV10, with Löwdin's projections of the states", "program": "our DFT code", "known_error": "In our tests on 61 crystals, our DFT code and VASP agreed within 0.05 eV on a centre and 1 point on a share nine times in ten, but another choice of orbitals often changes a share by 10 to 60% of itself, and typically moves a centre by 0.1 eV, or by 0.3 for an early metal's d and 0.7 for a metal's p."}, "notes": ["Our DFT code projects the states on free atoms' orbitals, made orthogonal by Löwdin's method, and our own script averages over energy, so counts and shares are approximate.", "A shell's centre is the mean energy of the middle 80% of its filled states, over all its element's atoms, and its marks are the means around their 10% and 90% points. Its count includes its share of the bonds, so a formally empty shell has one too.", "What a shell has below the lowest energy that is counted, as in the 2s bands of N, O and F, is left out, so its count can be short.", "Energies are from the valence-band top, and states are counted down to −12 eV. A shell may have gaps between its marks, so its centre is a mean and needn't be a level. Weight in a distant band can pull a mark far out, and the centre too.", "The shares of the highest filled and the lowest empty state are means over any states that are degenerate with them. Those within 0.3 eV can differ, since a flatter band nearby can outweigh that state.", "The rest of the states lies in shells that aren't named, such as most elements' outer s, or in no orbital, as between the atoms.", "The remaining notes are on the crystal's structure and ground state.", "In a crystal of molecules, the gap in r²SCAN+rVV10 was typically 35 to 45% narrower than by G₀W₀ in our tests."], "values": {"filled_shells": {"C 2p": {"electrons_per_atom": 2.8, "centre_eV": -4.79, "lower_mark_eV": -9.6, "upper_mark_eV": -1.0}, "H 1s": {"electrons_per_atom": 0.7, "centre_eV": -5.61, "lower_mark_eV": -9.7, "upper_mark_eV": -2.9}, "N 2p": {"electrons_per_atom": 3.3, "centre_eV": -3.9, "lower_mark_eV": -9.7, "upper_mark_eV": -0.9}}, "shares_within_0.3_eV_of_the_valence_band_top_percent": {"N 2p": 46, "C 2p": 40, "H 1s": 4, "the rest": 10}, "shares_within_0.3_eV_of_the_conduction_band_bottom_percent": {"C 2p": 71, "N 2p": 23, "H 1s": 2, "the rest": 5}, "shares_of_the_highest_filled_state_percent": {"C 2p": 76, "N 2p": 23, "the rest": 1}, "shares_of_the_lowest_empty_state_percent": {"C 2p": 72, "N 2p": 21, "H 1s": 2, "the rest": 5}}, "structure": {"cell": {"a": 7.92, "b": 8.294, "c": 10.046, "alpha": 94.03, "beta": 106.6, "gamma": 109.68}, "sites": [["C", "2i", 0.0304, 0.2489, 0.0576], ["C", "2i", 0.1169, 0.4032, 0.8707], ["C", "2i", 0.1367, 0.9924, 0.705], ["C", "2i", 0.1561, 0.39, 0.013], ["C", "2i", 0.162, 0.7741, 0.5295], ["C", "2i", 0.2383, 0.5419, 0.8332], ["C", "2i", 0.2501, 0.9111, 0.6456], ["C", "2i", 0.2701, 0.7021, 0.477], ["C", "2i", 0.3185, 0.5166, 0.111], ["C", "2i", 0.3947, 0.6631, 0.9394], ["C", "2i", 0.4164, 0.2947, 0.5152], ["C", "2i", 0.4442, 0.0964, 0.3411], ["C", "2i", 0.4464, 0.974, 0.7104], ["C", "2i", 0.4677, 0.7687, 0.5412], ["H", "2i", -0.0077, 0.3056, 0.7924], ["H", "2i", 0.0007, 0.9728, 0.6264], ["H", "2i", 0.0085, 0.723, 0.4814], ["H", "2i", 0.2035, 0.5942, 0.3883], ["H", "2i", 0.219, 0.1309, 0.7466], ["H", "2i", 0.2151, 0.5559, 0.7238], ["H", "2i", 0.2919, 0.0471, 0.2898], ["H", "2i", 0.356, 0.5072, 0.2221], ["H", "2i", 0.4931, 0.7744, 0.915], ["H", "2i", 0.4864, 0.9196, 0.1996], ["N", "2i", 0.0538, 0.2285, 0.1915], ["N", "2i", 0.0936, 0.9157, 0.8237], ["N", "2i", 0.1267, 0.879, 0.0332], ["N", "2i", 0.2039, 0.982, 0.9563], ["N", "2i", 0.3182, 0.34, 0.5614], ["N", "2i", 0.4355, 0.6508, 0.0759]], "relaxed_in": "r²SCAN+rVV10", "starting_structure": "a measured one from the Crystallography Open Database"}, "ground_state": {"method": "r²SCAN+rVV10", "program": "our DFT code", "energy_above_hull_meV_per_atom": 279, "magnetic_order": "none"}, "notes_on_the_results": {"notes": ["The remaining notes are on the crystal's structure and ground state.", "Its volume ends 7% smaller than in the measured structure from which it began. The calculation leaves out thermal and zero-point expansion."]}, "run_times": {"this_property": ["Our DFT code, r²SCAN+rVV10 single point with density of states (60 atoms, 48 k-points, 384-point k-mesh for the density of states): 2.2 min on 16 vCPUs (AMD EPYC)."]}}